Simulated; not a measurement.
{"material": "amorphous SiO₂/largely crystalline HfO₂ with an oxide layer of 50% Ra and 50% Zr, at 10.9×10¹⁴ cations/cm²", "family": "thinner and thicker dipole layers between amorphous silica and largely crystalline hafnia", "design": {"dopant": "Ra", "codopant": "Zr", "share": 50, "cations": 12}, "added_cations_1e14_per_cm2": {"Ra": 5.44, "Zr": 5.44}, "method": "Learned potentials made this structure. NEP89 quenched the two films, and PET-MAD relaxed them, and then, with every mass set to 25 u, melted the middle of the stack at 5000 K, held it at 3200 K for 4.5 ps, cooled it to 1400 K in 9 ps and then to 100 K, and relaxed it. r²SCAN at 500 eV (PAW, Γ point, dipole correction) then relaxed it for up to 12 steps, towards 0.12 eV/Å. Atoms tagged 0 stayed where the potentials put them, and those tagged 2 moved as one body. The undoped stacks' and crystalline oxides' values were calculated beforehand in the DFT code, with the same PAW files. A threshold shift is the vacuum step of a blank, which is the same stack with a layer of HfO₂, less this stack's. The blank's layer has as many cations as this one. What HSE06 adds to the blank is taken from a blank with eight. No cell was tested for whether bonds still join the silica to the hafnia.", "check_against_measurements": "At this dose the method failed its check. With La, Al and Y, mean shifts from the blank were 0.37 V off, where predicting no shift gives 0.29, though the three came out in the measured order. From the stack with no layer, which wasn't the check's zero, they were 0.20 V off. The measured values were interpolated or scaled from other doses, and the other elements and quantities are unchecked at this one. No measured shift was compared for Ra. No measured shift was compared for Zr.", "limits": "There is no silicon channel, gate metal or fixed charge, and the layer was put at the interface by hand. The potentials have no explicit long-range electrostatics. PET-MAD's energies favour large dipoles more than r²SCAN's do, so it probably exaggerates differences between layers. The slab's free faces can set its gap. The melt's height is fixed by an assumed volume for each oxide, which the added thickness mostly repeats.", "note": "This is one small glass. Its step scatters from glass to glass by 0.6 to 1.2 V, depending on the layer, so only the mean of many is a prediction. A state's shares are as the DFT code divides it among the atoms, and another division would give other shares.", "zero_of_the_shifts": "The blank only adds HfO₂ to HfO₂, which should shift nothing, yet its vacuum step lies 0.41 ± 0.05 V from that of the stack with no layer, for an unknown cause. So the zero of these shifts is unsure by about that much, and those from the blank were mostly more negative than the measured ones.", "threshold_shift_of_all_cells_V": {"mean": -0.946, "standard_error": 0.072, "cells": 127, "mean_from_the_stack_with_no_layer": -0.534}, "r2SCAN": {"vacuum_step_hafnia_less_silica_eV": -0.038, "slab_gap_eV": 3.628, "highest_filled_state_shares": {"O": 0.94, "Si": 0.0, "Hf": 0.0, "Ra": 0.04, "Zr": 0.01}, "lowest_empty_state_shares": {"O": 0.67, "Si": 0.23, "Hf": 0.0, "Ra": 0.04, "Zr": 0.05}, "threshold_shift_V": -1.618, "largest_force_left_eV_per_angstrom": 0.22, "dopants": {"Ra": {"effective_coordination_number": 6.06, "oxygen_bond_angstrom": 2.818, "share_of_its_oxygens_on_Si": 0.12, "share_of_its_oxygens_on_Hf": 0.54}, "Zr": {"effective_coordination_number": 4.17, "oxygen_bond_angstrom": 2.016, "share_of_its_oxygens_on_Si": 0.3, "share_of_its_oxygens_on_Hf": 0.2}}, "Si_O_Si_bridges": 44, "oxygens_on_one_Si": 7, "O_O_bonds": 0}, "structure_from_the_learned_potentials": {"cell_angstrom": [10.5, 10.5, 31.0], "elements": "O Si O O Si O O O O O O O Si Si O O Si Si O O Si O O O O O O Si Si O Si Si O Si Si Si O Si O O O Si Si O O O O O Si Si O O Si Si O O O O O O Si O O O O Si O O O O Si O O O O Hf O O Hf O O O O O O O Hf O O O O O O Hf O O O O Hf O O O Hf Hf O O Hf Hf O O O O O O O O Hf O Hf O Hf Hf O Hf O Hf O Hf O Hf Hf O Hf O O Hf O Hf Hf O O Hf O Hf O O O Ra O Zr Ra O O Ra Zr Ra O O Zr O Zr O O O O Ra O O Zr O Zr O O Ra", "tags": "111010100010011100000100100111111011000101011111000100100001010010110010122222112211112221212122112212111122211111121222122221212111212122211211111111111111111111111111111111", "positions_angstrom": [[1.775, 3.423, 10.383], [1.212, 7.418, 11.457], [0.355, 1.287, 9.579], [10.174, 3.996, 5.124], [5.844, 1.6, 11.736], [6.128, 1.006, 5.601], [5.734, 1.59, 10.117], [4.032, 7.667, 8.225], [0.287, 7.834, 7.439], [8.171, 8.088, 7.789], [5.548, 0.035, 12.217], [9.475, 1.37, 5.515], [5.433, 10.312, 6.496], [3.198, 3.564, 9.263], [9.652, 9.264, 9.707], [7.423, 9.188, 10.942], [9.619, 8.668, 8.189], [2.504, 10.096, 6.757], [2.319, 4.42, 5.502], [2.261, 8.677, 5.955], [0.765, 8.012, 5.895], [6.806, 6.745, 9.86], [1.303, 0.606, 6.384], [10.314, 9.224, 5.284], [8.101, 6.36, 12.116], [5.412, 8.695, 6.178], [7.575, 3.194, 5.425], [0.433, 4.266, 11.042], [5.814, 9.155, 11.31], [4.158, 4.266, 10.32], [6.644, 6.466, 11.465], [9.5, 0.454, 9.901], [9.988, 4.152, 9.756], [4.936, 7.294, 6.921], [4.498, 4.254, 11.93], [1.82, 1.614, 10.22], [6.409, 2.52, 7.728], [6.594, 1.3, 8.789], [6.242, 6.45, 7.368], [3.001, 1.96, 9.087], [8.523, 5.543, 8.347], [8.935, 9.152, 11.755], [10.264, 0.127, 6.168], [8.149, 1.107, 9.296], [2.214, 0.828, 11.494], [10.258, 8.129, 11.72], [5.884, 5.105, 11.942], [5.705, 7.708, 12.069], [9.132, 2.937, 5.832], [0.816, 5.0, 5.756], [6.099, 10.469, 7.978], [2.091, 7.608, 12.773], [6.217, 2.586, 6.102], [9.75, 4.507, 8.221], [0.899, 5.796, 11.273], [9.269, 3.171, 7.436], [0.504, 5.069, 7.354], [4.152, 6.164, 6.044], [0.719, 6.55, 5.191], [4.548, 9.192, 10.247], [3.755, 4.588, 6.275], [3.446, 4.874, 12.944], [2.544, 9.824, 8.349], [3.454, 4.271, 7.838], [8.504, 8.928, 13.299], [7.463, 6.754, 8.361], [4.76, 2.667, 12.325], [9.391, 0.261, 11.55], [3.888, 0.28, 6.355], [4.923, 3.544, 5.776], [3.303, 8.668, 9.286], [9.679, 10.195, 7.631], [0.94, 2.266, 21.093], [2.801, 2.496, 23.856], [0.075, 2.488, 24.051], [4.205, 7.738, 24.347], [2.833, 0.739, 25.808], [8.085, 0.74, 25.808], [10.47, 4.09, 20.398], [4.365, 6.016, 20.186], [0.069, 5.984, 24.056], [8.079, 4.239, 25.822], [1.845, 4.582, 20.98], [6.757, 4.428, 21.52], [9.682, 6.072, 20.357], [0.269, 4.246, 18.486], [9.452, 4.235, 24.347], [2.829, 4.236, 25.817], [0.394, 0.733, 25.866], [1.795, 7.451, 21.287], [2.792, 5.982, 23.859], [6.342, 2.517, 19.932], [8.042, 5.982, 23.861], [7.998, 6.056, 21.674], [8.052, 2.498, 23.861], [0.076, 9.483, 24.048], [2.818, 9.345, 17.164], [1.07, 9.869, 21.05], [1.543, 2.487, 25.439], [8.082, 7.736, 25.812], [3.644, 2.173, 19.979], [5.64, 7.742, 25.876], [5.519, 7.782, 20.279], [10.249, 0.776, 20.437], [4.153, 7.76, 22.19], [4.024, 4.166, 22.27], [4.205, 4.239, 24.346], [6.794, 2.49, 25.444], [5.322, 9.487, 24.055], [2.465, 4.699, 15.802], [9.147, 0.751, 22.194], [4.486, 4.424, 17.967], [9.294, 7.832, 22.21], [7.196, 4.374, 17.892], [6.48, 9.599, 20.11], [0.39, 7.736, 25.871], [5.869, 4.506, 19.386], [5.645, 0.739, 25.869], [9.457, 7.734, 24.344], [5.638, 4.239, 25.875], [7.761, 9.592, 21.741], [4.211, 0.741, 24.343], [2.83, 7.736, 25.814], [6.789, 5.988, 25.447], [5.326, 2.491, 24.054], [7.668, 2.626, 21.698], [5.318, 5.99, 24.06], [2.863, 9.325, 21.706], [2.799, 9.486, 23.858], [3.123, 5.933, 21.743], [0.023, 8.023, 20.518], [9.228, 4.217, 22.174], [1.542, 9.483, 25.439], [0.502, 8.047, 18.564], [8.051, 9.486, 23.859], [2.818, 2.643, 21.671], [0.388, 4.234, 25.873], [9.462, 0.735, 24.341], [6.792, 9.488, 25.441], [3.764, 0.716, 22.109], [9.111, 9.536, 20.174], [1.538, 5.983, 25.443], [6.791, 7.748, 21.904], [5.185, 0.803, 20.275], [3.428, 7.152, 15.261], [6.986, 6.333, 19.805], [7.28, 2.138, 12.212], [2.346, 2.687, 17.468], [2.104, 7.969, 10.164], [2.255, 5.956, 14.298], [2.782, 9.966, 13.724], [5.291, 0.686, 18.205], [3.96, 9.396, 20.051], [8.957, 6.308, 17.713], [8.781, 2.448, 13.397], [5.456, 5.446, 15.676], [5.282, 7.732, 18.169], [0.218, 6.253, 14.532], [0.737, 9.853, 17.145], [8.383, 4.135, 14.359], [4.792, 9.462, 17.386], [8.408, 1.012, 14.714], [0.258, 0.773, 18.459], [7.798, 7.084, 15.257], [9.016, 2.492, 20.125], [7.821, 1.899, 17.632], [6.581, 0.868, 21.88], [1.226, 0.468, 15.658], [8.874, 6.103, 13.954], [10.314, 3.46, 12.278], [7.964, 9.449, 15.138], [6.078, 9.601, 15.81], [9.342, 9.281, 16.506], [2.647, 6.501, 17.884]]}, "structure_after_r2SCAN": {"cell_angstrom": [10.5, 10.5, 31.0], "elements": "O Si O O Si O O O O O O O Si Si O O Si Si O O Si O O O O O O Si Si O Si Si O Si Si Si O Si O O O Si Si O O O O O Si Si O O Si Si O O O O O O Si O O O O Si O O O O Si O O O O Hf O O Hf O O O O O O O Hf O O O O O O Hf O O O O Hf O O O Hf Hf O O Hf Hf O O O O O O O O Hf O Hf O Hf Hf O Hf O Hf O Hf O Hf Hf O Hf O O Hf O Hf Hf O O Hf O Hf O O O Ra O Zr Ra O O Ra Zr Ra O O Zr O Zr O O O O Ra O O Zr O Zr O O Ra", "tags": "111010100010011100000100100111111011000101011111000100100001010010110010122222112211112221212122112212111122211111121222122221212111212122211211111111111111111111111111111111", "positions_angstrom": [[1.861, 3.392, 10.296], [1.325, 7.419, 11.407], [0.39, 1.284, 9.483], [10.174, 3.996, 5.124], [5.949, 1.659, 11.736], [6.128, 1.006, 5.601], [5.768, 1.613, 10.116], [4.032, 7.667, 8.225], [0.287, 7.834, 7.439], [8.171, 8.088, 7.789], [5.676, 0.081, 12.189], [9.475, 1.37, 5.515], [5.433, 10.312, 6.496], [3.261, 3.512, 9.243], [9.706, 9.245, 9.694], [7.51, 9.186, 10.954], [9.619, 8.668, 8.189], [2.504, 10.096, 6.757], [2.319, 4.42, 5.502], [2.261, 8.677, 5.955], [0.765, 8.012, 5.895], [6.785, 6.773, 9.831], [1.303, 0.606, 6.384], [10.314, 9.224, 5.284], [8.134, 6.493, 12.059], [5.412, 8.695, 6.178], [7.575, 3.194, 5.425], [0.58, 4.288, 10.97], [5.896, 9.198, 11.289], [4.291, 4.174, 10.249], [6.672, 6.511, 11.447], [9.54, 0.457, 9.854], [10.053, 4.159, 9.739], [4.936, 7.294, 6.921], [4.561, 4.267, 11.874], [1.885, 1.526, 10.11], [6.409, 2.52, 7.728], [6.594, 1.3, 8.789], [6.242, 6.45, 7.368], [3.052, 1.921, 8.978], [8.523, 5.543, 8.347], [9.049, 9.163, 11.719], [10.264, 0.127, 6.168], [8.163, 1.086, 9.259], [2.312, 0.704, 11.339], [10.317, 8.038, 11.685], [5.942, 5.136, 11.905], [5.729, 7.756, 12.037], [9.132, 2.937, 5.832], [0.816, 5.0, 5.756], [6.099, 10.469, 7.978], [2.226, 7.636, 12.679], [6.217, 2.586, 6.102], [9.75, 4.507, 8.221], [1.034, 5.815, 11.125], [9.269, 3.171, 7.436], [0.504, 5.069, 7.354], [4.152, 6.164, 6.044], [0.719, 6.55, 5.191], [4.636, 9.232, 10.202], [3.755, 4.588, 6.275], [3.433, 4.935, 12.741], [2.544, 9.824, 8.349], [3.454, 4.271, 7.838], [8.746, 8.975, 13.301], [7.463, 6.754, 8.361], [4.852, 2.702, 12.334], [9.485, 0.256, 11.482], [3.888, 0.28, 6.355], [4.923, 3.544, 5.776], [3.357, 8.704, 9.292], [9.679, 10.195, 7.631], [1.814, 2.882, 20.608], [3.55, 3.195, 23.663], [0.825, 3.187, 23.858], [4.954, 8.437, 24.153], [3.583, 1.438, 25.614], [8.834, 1.439, 25.615], [11.222, 4.751, 20.22], [5.045, 6.65, 20.037], [0.818, 6.684, 23.862], [8.828, 4.938, 25.629], [2.474, 5.233, 21.088], [7.499, 5.058, 21.36], [10.354, 6.726, 20.179], [1.197, 5.009, 18.385], [10.201, 4.934, 24.154], [3.578, 4.936, 25.624], [1.144, 1.432, 25.673], [2.534, 8.126, 20.97], [3.542, 6.681, 23.666], [7.176, 3.093, 19.784], [8.792, 6.681, 23.668], [8.701, 6.699, 21.471], [8.801, 3.197, 23.668], [0.825, 10.182, 23.854], [3.26, 10.296, 16.98], [1.77, 10.527, 20.799], [2.292, 3.186, 25.246], [8.831, 8.435, 25.619], [4.576, 3.064, 19.93], [6.39, 8.441, 25.683], [6.218, 8.389, 20.061], [10.963, 1.45, 20.171], [4.862, 8.47, 21.989], [4.774, 4.888, 22.108], [4.954, 4.938, 24.153], [7.543, 3.19, 25.25], [6.071, 10.186, 23.862], [3.102, 4.854, 15.626], [9.912, 1.456, 21.975], [5.062, 4.987, 17.911], [10.041, 8.519, 22.025], [7.742, 4.902, 17.716], [7.158, 10.245, 19.952], [1.14, 8.435, 25.678], [6.513, 5.048, 19.238], [6.394, 1.438, 25.676], [10.206, 8.433, 24.15], [6.387, 4.938, 25.682], [8.484, 10.239, 21.549], [4.96, 1.44, 24.15], [3.579, 8.434, 25.621], [7.538, 6.687, 25.254], [6.076, 3.19, 23.86], [8.444, 3.268, 21.509], [6.068, 6.689, 23.867], [3.558, 10.018, 21.483], [3.549, 10.185, 23.665], [3.823, 6.63, 21.577], [0.708, 8.668, 20.311], [9.968, 4.885, 22.009], [2.291, 10.182, 25.246], [1.074, 8.609, 18.325], [8.801, 10.185, 23.666], [3.545, 3.372, 21.52], [1.137, 4.933, 25.68], [10.211, 1.434, 24.148], [7.541, 10.186, 25.248], [4.478, 1.398, 21.918], [9.814, 10.2, 19.984], [2.287, 6.682, 25.25], [7.531, 8.398, 21.709], [5.92, 1.487, 20.16], [3.556, 7.499, 15.111], [7.63, 6.945, 19.615], [7.382, 2.234, 12.165], [3.128, 3.083, 17.55], [2.147, 8.002, 10.106], [2.511, 6.097, 14.268], [3.107, 9.927, 13.751], [5.856, 1.404, 18.073], [4.619, 10.167, 19.831], [9.56, 6.819, 17.497], [8.862, 2.865, 13.325], [5.949, 5.718, 15.598], [5.737, 8.415, 18.052], [0.443, 6.397, 14.558], [1.048, 10.278, 17.003], [8.501, 4.603, 14.175], [5.199, 10.18, 17.36], [8.686, 1.45, 14.679], [0.712, 1.421, 18.134], [8.121, 7.486, 15.265], [9.795, 3.196, 19.934], [8.487, 2.373, 17.486], [7.328, 1.506, 21.757], [1.132, 0.14, 15.17], [9.132, 6.66, 13.838], [10.508, 3.502, 12.229], [8.294, 9.883, 15.138], [6.436, 10.165, 15.718], [9.464, 9.768, 16.666], [3.223, 6.957, 17.791]]}, "run_times": ["melt and quench of 2 cells with the learned potential PET-MAD, 64 runs (174 atoms): 2,303 to 6,166 s each on 4 vCPUs (AMD EPYC, Intel Xeon).", "r²SCAN relaxation, 127 runs (174 atoms): 258 to 2,136 s each on 16 vCPUs (AMD EPYC, Intel Xeon).", "HSE06 single point, 4 runs (174 atoms): 678 to 1,135 s each on 16 vCPUs (AMD EPYC)."]}